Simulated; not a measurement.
{"formula": "CeAg3Br2Cl6", "space_group": "C2/m", "property": "Bader charges", "method": {"name": "r²SCAN+rVV10, with Bader's analysis of the density", "program": "our DFT code", "known_error": "In our tests on over 100 crystals, our DFT code's and VASP's mean charges of an element differed by 0.01 e in the median, and by about 0.3 e at most, in perchlorates, where our DFT code's match a calculation with all the electrons."}, "notes": ["Sites are numbered by element in the order of the structure's list, and are given only where an element's atoms differ by 0.05 e or more.", "A Bader charge is not an oxidation state: in a salt it's usually smaller, and in an alloy it also counts how the atoms share the space.", "Our own script averages the atoms' charges, and gives any maximum of the density on a bond between two like atoms of a non-metal or metalloid to those atoms.", "Electrons between the atoms, as in an electride, count as an atom's unless the density has a maximum there.", "The remaining notes are on the crystal's structure and ground state.", "r²SCAN leaves the 4f electron of trivalent Ce at the Fermi level, which can make an insulator a metal. A partly filled 4f shell has several states in r²SCAN, and a calculation can end in one that is up to 0.1 eV per atom above the lowest."], "caution": "The crystal's structure or ground state is in some doubt; see the notes after the results.", "structure": {"cell": {"a": 13.289, "b": 7.709, "c": 6.048, "beta": 92.72}, "sites": [["Ag", "2a", 0, 0, 0], ["Ag", "4f", 0.25, 0.25, 0.5], ["Ce", "2d", 0, 0.5, 0.5], ["Br", "4i", 0.1704, 0, 0.241], ["Cl", "4i", 0.3463, 0, 0.7592], ["Cl", "8j", 0.0846, 0.2508, 0.7495]], "relaxed_in": "r²SCAN+rVV10", "starting_structure": "a calculated one from the Alexandria database"}, "values": {"mean_charges_e": {"Ag": 0.67, "Ce": 2.19, "Br": -0.39, "Cl": -0.57}, "charges_of_unlike_sites_e": {"Ag1": 0.71, "Ag2": 0.65}, "mean_basin_volumes_Å3": {"Ag": 18.2, "Ce": 17.7, "Br": 32.3, "Cl": 28.7}}, "ground_state": {"method": "r²SCAN+rVV10", "program": "our DFT code", "energy_above_hull_meV_per_atom": 33, "magnetic_order": "none"}, "notes_on_the_results": {"notes": ["The remaining notes are on the crystal's structure and ground state.", "By the formula's charges, there are holes on its Ag or its anions, which r²SCAN+rVV10 may spread too far. So the real crystal may have moments or a gap, as most other salts with such holes do in our calculations."]}, "run_times": {"this_property": ["Our DFT code, r²SCAN+rVV10 single point with Bader charges (12 atoms, 300 k-points): 15 s on 16 vCPUs (AMD EPYC)."]}}